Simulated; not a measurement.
{"formula": "BaCu(CO3)F2", "space_group": "P6_3/m", "property": "Bader charges", "method": {"name": "r²SCAN+U (U = 3 eV on Cu), with Bader's analysis of the density", "program": "our DFT code", "known_error": "In our tests on over 100 crystals, our DFT code's and VASP's mean charges of an element differed by 0.01 e in the median, and by about 0.3 e at most, in perchlorates, where our DFT code's match a calculation with all the electrons."}, "notes": ["A Bader charge is not an oxidation state: in a salt it's usually smaller, and in an alloy it also counts how the atoms share the space.", "Our own script averages the atoms' charges, and gives any maximum of the density on a bond between two like atoms of a non-metal or metalloid to those atoms.", "The remaining notes are on the crystal's structure and ground state.", "In our tests on ten oxides and oxychlorides of divalent Cu, the gap in r²SCAN with a U missed measured ones by 0.4 eV on average, and was from 1.0 too narrow to 0.4 too wide.", "r²SCAN+U can choose the wrong magnetic order, or give one to a crystal that really has none."], "caution": "The crystal's structure or ground state is in some doubt; see the notes after the results.", "structure": {"cell": {"a": 4.91, "c": 9.49}, "sites": [["Ba", "2b", 0, 0, 0], ["Cu", "2c", "1/3", "2/3", 0.25], ["C", "2d", "2/3", "1/3", 0.25], ["O", "6h", 0.3801, 0.108, 0.25], ["F", "4f", "1/3", "2/3", 0.0503]], "relaxed_in": "r²SCAN+U (U = 3 eV on Cu)", "starting_structure": "a calculated one from the Open Quantum Materials Database"}, "values": {"mean_charges_e": {"Ba": 1.74, "Cu": 1.33, "C": 2.38, "O": -1.29, "F": -0.78}, "mean_basin_volumes_Å3": {"Ba": 22.7, "Cu": 9.2, "C": 2.8, "O": 12.5, "F": 13.5}}, "ground_state": {"method": "r²SCAN+U", "program": "our DFT code", "energy_above_hull_meV_per_atom": 0, "magnetic_order": "ferromagnetic", "kind_of_order_is_decided_in_this_method": false}, "notes_on_the_results": {"notes": ["The remaining notes are on the crystal's structure and ground state.", "The magnetic order is undecided, since the lowest states are too close to rank with confidence."]}, "run_times": {"this_property": ["Our DFT code, r²SCAN+U single point with Bader charges (16 atoms, 256 k-points, spin-polarised): 20 s on 16 vCPUs (AMD EPYC)."]}}